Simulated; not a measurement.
{"material": "amorphous Si₆₃B₃₀P₇ oxide", "family": "silicate glasses and oxynitrides", "design": {"base": "Si", "second": "B", "second_percent": 30, "third": "P", "third_percent": 7, "fourth": null, "fourth_percent": 0, "nitrogen": 0}, "nominal_atomic_percent": {"B": 10.4, "O": 65.34, "P": 2.43, "Si": 21.84}, "method": "The learned potential PET-MAD-S 1.6 cooled 6 melts of about 101 atoms (starting temperature 4200 to 4500 K) at 120 K/ps, with its pressure corrected to DFT's, to 45% of their starting temperature, and then to 300 K in a few ps. r²SCAN+rVV10 then relaxed each glass's atoms and volume at 0 K. Springs kept the hot anions from pairing. So fast a quench leaves more disorder than a real glass has, and the composition may really crystallise or unmix. VASP then calculated the cells in r²SCAN+rVV10 at one k-point, without spin. A cell counts as relaxed if no force is over 0.15 eV/Å. A learned potential proposes how the ions follow a strain or a field, and directions in which it slides are pinned. That can leave one cell's modulus a fifth too high. The moduli are Voigt's averages, an upper bound. Neighbours are counted within 1.32 times the cation's usual distance to its three nearest anions, and their means are over the cations. The mean bond length averages each kind of bond's median. The formation energy is from the elements' crystals and molecules, whose runs had their own cutoff and k-meshes, with no correction. The electrons' responses are plain r²SCAN's. The spectrum is of independent electrons on a finer mesh, with the empty bands raised by HSE06's shift. Tauc's line is fitted where α is 30,000 to 200,000 per cm, and no gap is given where it ends well below the cells' lowest transitions. The index is at 633 nm, from ε∞ in a finite field, with that spectrum's dispersion.", "check_against_measurements": {"summary": "Against measurements on dense films and bulk glasses of oxides and oxynitrides, this method's mean error, and its root-mean-square error in a change, were: density 1% low and 5% (45 cases); Young's modulus 18% low and 21% (29 cases); index 1% high and 3% (34 cases); dielectric constant κ 3% low and 37% (76 cases); Tauc gap 13% low and 23% (31 cases, and 1 with no value). Over amorphous materials of all sorts, they were 1% high and 2% for 50 bond lengths, and 1% high and 13% for 53 coordination numbers. No formation energy or thermal conductivity was compared.", "properties": {"density": {"bar": "met", "least_change_taken_as_resolved": "12%"}, "Young's modulus": {"bar": "missed, with an error in a change of 21% (23% among films), against a bar of 11% and 64% for predicting no change", "least_change_taken_as_resolved": "26%"}, "refractive index": {"bar": "missed, with an error in a change of 4.1% among films, against a bar of 3.5% and 19% for predicting no change", "least_change_taken_as_resolved": "7%"}, "dielectric constant κ": {"bar": "missed, with an error in a change of 37% (45% among films), against a bar of 15% and 90% for predicting no change", "least_change_taken_as_resolved": "57%"}, "Tauc gap": {"bar": "missed, with an error in a change of 23%, against a bar of 9% and 39% for predicting no change", "least_change_taken_as_resolved": "26%"}, "mean bond length": {"bar": "missed, with an error in a change of 2.7% among films, against a bar of 2% and 22% for predicting no change", "least_change_taken_as_resolved": "4%"}, "mean coordination number": {"bar": "missed, with an error in a change of 13% (15% among films), against a bar of 10% and 69% for predicting no change", "least_change_taken_as_resolved": "17%"}}}, "density_g_per_cm3": {"mean": 2.22, "standard_error": 0.033, "cells": 6}, "youngs_modulus_gpa": {"mean": 51.664, "standard_error": 2.273, "cells": 4}, "refractive_index": {"mean": 1.477, "standard_error": 0.009, "cells": 4}, "static_dielectric_constant": {"mean": 3.811, "standard_error": 0.072, "cells": 4}, "tauc_gap_ev": {"mean": 8.201, "standard_error": 0.078, "cells": 4}, "mean_coordination": {"mean": 3.705, "standard_error": 0.006, "cells": 6}, "mean_bond_length_angstrom": {"mean": 1.554, "standard_error": 0.001, "cells": 6}, "formation_energy_ev_per_atom": {"mean": -2.788, "standard_error": 0.002, "cells": 6}, "reuss_lower_bound_on_youngs_modulus_gpa": 39.986, "neighbours": {"B": {"O": {"number": 3.016, "median_distance_angstrom": 1.368}}, "O": {"B": {"number": 0.48, "median_distance_angstrom": 1.368}, "P": {"number": 0.152, "median_distance_angstrom": 1.567}, "Si": {"number": 1.333, "median_distance_angstrom": 1.619}}, "P": {"O": {"number": 4.0, "median_distance_angstrom": 1.567}}, "Si": {"O": {"number": 4.0, "median_distance_angstrom": 1.619}}}, "spectrum": {"note": "Near and below the gap it includes the defect states that so fast a quench leaves.", "photon_energy_ev": [7.2, 7.7, 8.2, 8.7, 9.2, 9.7, 10.2, 10.7, 11.2], "epsilon_2": [0.004, 0.015, 0.037, 0.111, 0.329, 0.841, 1.38, 1.538, 1.791]}, "notes_on_the_results": {"remarks": ["Cell 3 gave no elastic constants. They came out unstable, which this method's noise can cause.", "Cell 4 gave no elastic constants. They came out unstable, which this method's noise can cause.", "HSE06's highest filled and lowest empty levels at Γ, which may be a defect's, lie 6.56, 7.18, 7.20, 7.24 eV apart in the cells. It puts the six levels on each side of the gap 1.15 eV further apart, on average, than r²SCAN does.", "Tauc's line is fitted to the cells' mean r²SCAN spectrum of independent electrons, raised by that much, where α is 30,000 to 200,000 cm⁻¹. α first reaches 10,000 cm⁻¹ at 8.25 eV and 100,000 cm⁻¹ at 9.35 eV.", "The cells' own indices are 1.461, 1.502, 1.465, 1.481, and those cells' mean density is 2.203 g/cm³."]}, "run_times": ["melt and quench on the learned potential PET-MAD-S 1.6 (with VASP's single points, to correct its pressure), 6 runs (98 to 104 atoms): 5,725 to 6,508 s each on 4 vCPUs (AMD EPYC).", "r²SCAN+rVV10 relaxation in VASP, 6 runs (98 to 104 atoms): 301 to 1,233 s each on 16 vCPUs (AMD EPYC, Intel Xeon).", "r²SCAN response to a field in VASP, 4 runs (98 to 104 atoms): 859 to 1,578 s each on 16 vCPUs (AMD EPYC, Intel Xeon).", "r²SCAN response to a field in VASP (again, by damped steps, as the Born charges had missed their sum rule), 2 runs (98 to 104 atoms): 2,544 to 3,294 s each on 16 vCPUs (AMD EPYC).", "r²SCAN+rVV10 force constants in VASP, 4 runs (98 to 104 atoms): 427 to 766 s each on 16 vCPUs (AMD EPYC, Intel Xeon).", "r²SCAN+rVV10 elastic constants in VASP, 4 runs (98 to 104 atoms): 676 to 951 s each on 16 vCPUs (AMD EPYC, Intel Xeon).", "HSE06 levels in VASP, 4 runs (98 to 104 atoms): 122 to 181 s each on 16 vCPUs (AMD EPYC, Intel Xeon).", "r²SCAN optical spectrum in VASP, 4 runs (98 to 104 atoms): 456 to 613 s each on 16 vCPUs (AMD EPYC, Intel Xeon).", "r²SCAN+rVV10 elastic constants in VASP, with no result, 2 runs: 964 to 983 s each on 16 vCPUs (AMD EPYC, Intel Xeon)."]}